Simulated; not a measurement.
{"formula": "Ca2AuZn4Si3", "space_group": "P-4m2", "property": "vacancy", "of": {"defect": "Si vacancy", "site": ["Si", "1b", 0.5, 0.5, 0], "ends_as": "Zn on Si's site beside a vacancy of Zn", "charge": 0}, "method": {"name": "r²SCAN supercell, relaxed in a fixed cell", "program": "dft", "known_error": "In 25 pure metals the vacancy's energy was 0.3 eV from the measured one on average and up to 1.1 eV off; no alloy or metallic compound was checked, and of magnetic compounds only two oxides, whose O vacancies were 0.3 and 0.9 eV too high."}, "notes": ["It is in a supercell of 80 atoms that repeats every 11.6 Å.", "Its cell was run without spin, so no moment was looked for.", "An element's sites are numbered in the order in which the structure lists them.", "The values leave out spin–orbit coupling."], "caution": "Some of these results are doubtful; see the notes after them.", "structure": {"cell": {"a": 4.103, "c": 10.743}, "sites": [["Ca", "2g", 0, 0.5, 0.2522], ["Au", "1a", 0, 0, 0], ["Zn", "1c", 0.5, 0.5, 0.5], ["Zn", "1d", 0, 0, 0.5], ["Zn", "2g", 0, 0.5, 0.857], ["Si", "1b", 0.5, 0.5, 0], ["Si", "2g", 0, 0.5, 0.6351]], "relaxed_in": "r²SCAN", "starting_structure": "a calculated one from the Alexandria database"}, "values": {"formation_energy_with_its_atom_put_in_its_element_eV": 0.75, "the_same_with_no_atom_moved_eV": 1.13, "element_as": "Si (space group Fd-3m)", "change_of_net_moment_muB": null}, "ground_state": {"method": "r²SCAN", "program": "dft", "energy_above_hull_meV_per_atom": 66, "magnetic_order": "none"}, "notes_on_the_results": {"notes": ["Of the sites that DFT relaxed, the cheapest is Si1.", "Relaxing moves the nearest atoms: 4 Zn by between 2.33 Å inwards and 0.14 Å outwards; 4 Au by between 0.36 Å inwards and 0.02 Å outwards. That counts only the distance from the site, and the whole move is up to 2.76 Å. One Zn atom moves into the empty site and leaves its own, so the defect is an antisite beside a vacancy of Zn. The distances that shorten by 0.4 Å or more, to under 3.6 Å, are 1 Zn–Zn from 4.10 to 2.54 Å, 2 Zn–Zn from 4.23 to 2.59 Å, 2 Au–Zn from 4.84 to 2.76 Å, 1 Au–Au from 4.10 to 2.92 Å, 1 Ca–Zn from 5.90 to 3.27 Å and 1 Ca–Zn from 4.25 to 3.55 Å.", "A learned potential (PET-OMat) gave DFT its first guesses. It also pushed the atoms around this vacancy to look for other minima, and the lowest that it reached in that way led DFT to the form that counts. Such a search can miss a still lower one. Also relaxed: Si1 from its first guess, 0.27 eV higher (its largest move is Zn's 0.12 Å); Si2 from its first guess, 0.46 eV higher (its largest move is Zn's 2.19 Å and its shortest new contact is Zn–Zn at 2.57 Å); Si2 from the undistorted crystal, 0.49 eV higher (its largest move is Zn's 0.50 Å). That comparison is only on the relaxation's coarser k-points.", "The crystal lies above a mixture that has elemental Si, so Si's chemical potential in it may be above the element's, which would raise the energy by as much."]}, "run_times": {"this_property": ["The learned potential PET-OMat, relaxations of a supercell with a vacancy (79 atoms, 2 defect positions): 79 s on 16 vCPUs (AMD EPYC).", "r²SCAN relaxation in a fixed cell, 5 runs (16 k-points): from 62 s (79 atoms, 6 steps) to 2.5 min (79 atoms, 7 steps) on 16 vCPUs (Intel Xeon), summing to 8.8 min.", "r²SCAN single point, 2 runs (10 atoms): 14 s (128 k-points) and 42 s (1,000 k-points) on 4 vCPUs (Intel Xeon).", "r²SCAN single point, 3 runs (79 atoms): from 20 s (16 k-points) to 8.5 min (5×5×5 k-mesh) on 16 vCPUs, summing to 9.5 min.", "Together these used 5.3 vCPU-hours.", "Its runs, timed or not, include those on the perfect crystal, but not any shared ones behind its element's energy."]}}